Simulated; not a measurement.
{"subject": "Segregation of Ru in place of Al to the Σ3 (111)[1-10] symmetric tilt boundary of RuAl (CsCl type)", "series": ["Guests in place of Al at the Σ3 (111)[1-10] symmetric tilt boundary of RuAl (CsCl type), in which the guest changes", "Ru in place of Al at the grain boundaries of RuAl (CsCl type), in which the boundary changes"], "method": "Plane-wave PAW r²SCAN, at a cutoff of 450 eV, with no spin–orbit coupling, zero-point energy or entropy. The periodic cell has 112 sites and one guest for every 0.62 nm² of the boundary, 8.4 Å from its images. Its size is fixed, and its second boundary, whose atoms are held, is 12.5 Å away. The learned potential PET-MAD proposed forms at the boundary from 24 starts. r²SCAN relaxed 2 of those forms, mostly the likeliest to be lowest. The perfect crystal, in a cell of 128 sites, was searched likewise. A guest beside a vacancy wasn't tried, and a large one may lie lower there. Relaxations ran to 0.015 eV/Å, looser than the program's default, on 6 k-points with a Gaussian smearing of 0.25 eV. Each energy is a single point on 39 k-points, at a smearing of 0.15 eV, with a search for lower electronic states, extrapolated to no smearing. In those the program solves a few k-points and interpolates to the rest, which isn't its default, and the search's trials take a coarser mesh. The other cells' meshes are about as dense. The other methods are such single points on r²SCAN's lowest structures, scaled to their own volume of RuAl: PBEsol (360 eV, lengths × 0.9975) and RPBE (360 eV, lengths × 1.0131). Neighbours are an element's atoms up to 1.25 times as far as its nearest. A segregation energy is a form's energy less that of the guest's lowest form in the perfect crystal, so a negative one means that the boundary binds it. Whether the guest would dissolve or precipitate isn't tested.", "known_errors": "In our tests on 6 cases in conducting compounds, twice the area moved the lowest segregation energy by 0.03 eV on average (3% of the mean size, and at most 0.05 eV), and the change in the work of separation by 0.02 eV on average (2% of the mean size, and at most 0.03 eV). Harder searches on other potentials found a form over 0.05 eV lower, in the bulk or at the boundary, in 1 of 20 random cases, and on the faces in 1 of 20. The wider cells were of NiAl, RuAl and TiN, the searches were in those, ZrN and TaN, and neither had a silicide or an antisite.", "lab_check": "Too few measurements could be compared to pass or fail our segregation energies in conducting compounds. Against the only one, a loosely measured free energy in NiAl, r²SCAN bound the guest too strongly, by 438% of the measured size.", "clean_boundary": {"method": "r²SCAN", "crystal": "CsCl type", "sigma": 3, "disorientation_deg": 60.0, "energy_J_m2": 1.557, "excess_volume_A": 0.43, "work_of_separation_J_m2": 4.41, "roomiest_hole_radius_A": 2.08, "roomiest_hole_radius_in_the_bulk_A": 1.67, "repeat_in_coincidence_cells": 1, "found_by": "A search of 1,140 trials on interatomic potentials, ranked by the learned PET-MAD, varied the grains' slide, the boundary's number of atoms and its repeat, at the crystal's composition. r²SCAN relaxed the lowest candidates, and this is the lowest of those that ended soundly, or the simplest that ties with it."}, "in_the_perfect_crystal": [{"form": "in place of Al", "r²SCAN": {"site_without_the_guest": {"neighbours": "8 Ru at a mean 2.58 Å and 6 Al at a mean 2.98 Å", "Voronoi_volume_A3": 13.3}, "guest_to_neighbours_A": {"Ru": [2.59, 2.59, 2.59, 2.59, 2.59, 2.59, 2.6, 2.6], "Al": [2.99, 2.99, 2.99, 2.99, 2.99, 2.99]}, "guest_Voronoi_volume_A3": 13.4, "largest_move_of_the_host_A": 0.03, "guest_Bader_charge_e": 0.07, "guest_Hirshfeld_moment_muB": 1.43}, "PBEsol": {"guest_Hirshfeld_moment_muB": 1.18}, "RPBE": {"guest_Hirshfeld_moment_muB": 1.3}}], "at_the_boundary": [{"form": "in place of Al, on the plane (the roomiest site)", "such_places_per_nm2": 6.49, "r²SCAN": {"site_without_the_guest": {"neighbours": "8 Ru at a mean 2.68 Å and 6 Al at a mean 3.12 Å", "Voronoi_volume_A3": 15.8}, "guest_to_neighbours_A": {"Ru": [2.63, 2.63, 2.63, 2.63, 2.64, 2.64, 2.76, 2.76], "Al": [3.12, 3.12, 3.13, 3.13, 3.13, 3.13]}, "guest_Voronoi_volume_A3": 15.7, "largest_move_of_the_host_A": 0.15, "guest_Bader_charge_e": -0.04, "guest_Hirshfeld_moment_muB": 0.0, "segregation_energy_eV": -0.34}, "PBEsol": {"guest_Hirshfeld_moment_muB": 0.0}, "RPBE": {"guest_Hirshfeld_moment_muB": 0.0}}, {"form": "in place of Al, 2.0 Å from the plane (the tightest site)", "such_places_per_nm2": 12.98, "r²SCAN": {"site_without_the_guest": {"neighbours": "7 Ru at a mean 2.54 Å and 6 Al at a mean 3.08 Å", "Voronoi_volume_A3": 14.4}, "guest_to_neighbours_A": {"Ru": [2.52, 2.52, 2.52, 2.62, 2.62, 2.62, 2.64], "Al": [3.0, 3.01, 3.01, 3.1, 3.1, 3.1]}, "guest_Voronoi_volume_A3": 14.6, "largest_move_of_the_host_A": 0.1, "guest_Bader_charge_e": 0.01, "guest_Hirshfeld_moment_muB": 1.21, "segregation_energy_eV": 0.09}}], "lowest_form": {"segregation_energy_eV": {"r²SCAN": -0.34, "PBEsol": -0.65, "RPBE": -0.52}, "agreement": "The methods agree on the sign. In r²SCAN, PBEsol and RPBE the boundary binds the guest. They span 0.31 eV, or 48% of the largest."}, "cohesion": {"method": "The cell is parted at a weak cut, though not the weakest, by 13 Å of vacuum, with a dipole correction, and relaxed. The change in the work of separation is the guest's energy on the faces less that in its lowest form at the boundary (Rice and Wang's measure), so a positive one strengthens it and a negative one embrittles it. This is ideal brittle parting, with no plasticity, and it matters only as far as the guest gathers there. r²SCAN relaxed 6 of the potential's forms on the faces.", "lab_check": "Too few measurements could be compared to pass or fail our changes to cohesion in conducting compounds. r²SCAN had the right sign for 0 of 2 guests that mechanical tests find to strengthen NiAl's boundaries, or for 2 of 2 with the guest left where the cut finds it. No other compound was checked.", "doubts": ["Some of these results are doubtful; see the notes after them."], "with_the_guest_in_its_lowest_form_on_or_just_under_either_face": {"form": "in place of Al, 1.3 Å beneath the outermost plane of a face that ends in Al", "r²SCAN": {"site_without_the_guest": {"neighbours": "7 Ru at a mean 2.59 Å and 6 Al at a mean 2.93 Å", "Voronoi_volume_A3": 14.6}, "guest_to_neighbours_A": {"Ru": [2.56, 2.56, 2.56, 2.69, 2.69, 2.7, 2.7], "Al": [2.72, 2.72, 2.72, 3.14, 3.14, 3.14]}, "guest_Voronoi_volume_A3": 14.9, "largest_move_of_the_host_A": 0.17, "guest_Bader_charge_e": -0.23, "guest_Hirshfeld_moment_muB": 1.08, "change_in_work_function_eV": 0.08, "segregation_energy_eV": -0.36}, "PBEsol": {"guest_Hirshfeld_moment_muB": 0.0}, "RPBE": {"guest_Hirshfeld_moment_muB": 0.44}, "change_in_work_of_separation_eV_per_guest": {"r²SCAN": -0.02, "PBEsol": 0.06, "RPBE": 0.06}, "at_this_coverage": {"r²SCAN": {"J_m2": -0.01, "percent_of_the_clean_work": -0.1}}, "agreement": "In PBEsol and RPBE it raises the work of this parting, which may not be the easiest. In r²SCAN the value is within 0.05 eV of zero. They span 0.08 eV, or 133% of the largest."}, "with_the_guest_left_where_that_cut_finds_it": {"form": "in place of Al, in the outermost plane of a face that ends in Al", "r²SCAN": {"site_without_the_guest": {"neighbours": "4 Ru at a mean 2.50 Å and 3 Al at a mean 2.90 Å"}, "guest_to_neighbours_A": {"Ru": [2.47, 2.47, 2.47, 2.47], "Al": [2.95, 2.96, 2.96]}, "largest_move_of_the_host_A": 0.17, "guest_Bader_charge_e": -0.1, "guest_Hirshfeld_moment_muB": 1.18, "change_in_work_function_eV": -0.04, "segregation_energy_eV": -0.32}, "PBEsol": {"guest_Hirshfeld_moment_muB": 0.0}, "RPBE": {"guest_Hirshfeld_moment_muB": 0.39}, "change_in_work_of_separation_eV_per_guest": {"r²SCAN": 0.02, "PBEsol": 0.27, "RPBE": 0.07}, "at_this_coverage": {"r²SCAN": {"J_m2": 0.01, "percent_of_the_clean_work": 0.1}}, "agreement": "In PBEsol and RPBE it raises the work of this parting, which isn't the easiest. In r²SCAN the value is within 0.05 eV of zero. They span 0.25 eV, or 93% of the largest."}, "notes_on_the_results": {"doubts": ["In r²SCAN, PBEsol and RPBE, on the faces, the cell without the guest is magnetic, and the guest can change its moments.", "So its faces are metastable, and the value of a guest that disturbs them is unsure by up to about 0.8 eV."]}}, "structure": {"about": "The lowest form at the boundary, relaxed in r²SCAN, in Å, from the guest outwards. The boundary is normal to z.", "cell": [[8.437, 0.0, 0.0], [4.219, 7.307, 0.0], [0.0, 0.0, 24.968]], "atoms": "Ru 0.00 0.00 0.00; Ru -2.04 1.17 -1.17; Ru 2.04 1.17 1.17; Ru -2.04 1.18 1.17; Ru 2.04 1.17 -1.17; Ru 0.00 -2.36 1.17; Ru 0.00 -2.36 -1.17; Ru 0.00 -0.01 2.76; Ru 0.00 -0.01 -2.76; Al 0.00 2.42 1.97; Al 0.00 2.42 -1.97; Al -2.10 -1.22 -1.97; Al 2.10 -1.22 1.97; Al -2.10 -1.22 1.97; Al 2.10 -1.22 -1.97; Al 2.16 3.62 0.00; Al 4.22 0.06 0.00; Al 2.12 1.22 3.76; Al -2.12 1.22 -3.76; Al -2.12 1.22 3.76; Al 2.12 1.22 -3.76; Al 0.00 -2.45 -3.76; Al 0.00 -2.45 3.76; Ru 2.12 3.64 -2.63; Ru 2.12 3.64 2.64; Ru 4.22 0.01 2.64; Ru 4.22 0.01 -2.64; Ru -4.22 -2.44 -1.15; Ru -4.22 -2.44 1.15; Ru 0.00 2.44 4.52; Ru 0.00 2.43 -4.52; Ru 2.11 -1.22 4.52; Ru -2.11 -1.22 -4.52; Ru -2.11 -1.22 4.52; Ru 2.11 -1.22 -4.52; Al 4.22 2.43 1.98; Al 4.22 2.43 -1.98; Al 0.00 -0.01 5.41; Al 0.00 -0.01 -5.41; Al -4.22 -2.44 -3.76; Al -4.22 -2.44 3.76; Ru 4.22 2.43 4.52; Ru 4.22 2.43 -4.52; Ru 2.11 1.21 6.25; Ru -2.11 1.21 -6.25; Ru -2.11 1.21 6.25; Ru 2.11 1.21 -6.25; Ru 0.00 -2.45 6.25; Ru 0.00 -2.45 -6.25; Al -2.11 3.65 5.37; Al 2.11 3.65 -5.37; Al 2.11 3.65 5.37; Al -2.11 3.65 -5.37; Al -4.22 -0.01 -5.37; Al -4.22 -0.01 5.37; Al 6.28 3.62 0.00; Al 0.00 2.43 7.14; Al 0.00 2.43 -7.14; Al 2.11 -1.22 7.14; Al -2.11 -1.22 -7.14; Al -2.11 -1.22 7.14; Al 2.11 -1.22 -7.14; Ru 6.32 3.64 2.63; Ru 6.32 3.64 -2.64; Ru -4.22 -2.44 -6.26; Ru -4.22 -2.44 6.26; Ru 0.00 -0.01 8.01; Ru 0.00 -0.01 -8.01; Al 4.22 2.43 7.14; Al 4.22 2.43 -7.14; Ru -2.11 3.65 8.00; Ru 2.11 3.65 -8.00; Ru 2.11 3.65 8.00; Ru -2.11 3.65 -8.00; Ru -4.22 -0.01 -8.00; Ru -4.22 -0.01 8.00; Al 2.11 1.21 8.74; Al -2.11 1.21 -8.74; Al -2.11 1.21 8.74; Al 2.11 1.21 -8.74; Al 0.00 -2.44 8.74; Al 0.00 -2.44 -8.74; Al -4.22 -2.44 -8.74; Al -4.22 -2.44 8.74; Ru 0.00 2.43 9.87; Ru 0.00 2.43 -9.87; Ru -2.11 -1.23 9.87; Ru 2.11 -1.23 9.87; Ru 2.11 -1.23 -9.87; Ru -2.11 -1.23 -9.87; Al 0.00 -0.01 10.53; Al 0.00 -0.01 -10.53; Ru 4.22 2.43 9.87; Ru 4.22 2.43 -9.87; Al 2.11 3.65 10.53; Al -2.11 3.65 10.53; Al 2.11 3.65 -10.53; Al -2.11 3.65 -10.53; Al -4.22 -0.01 10.53; Al -4.22 -0.01 -10.53; Ru 2.11 1.21 11.32; Ru -2.11 1.21 11.32; Ru 2.11 1.21 -11.32; Ru -2.11 1.21 -11.32; Ru 0.00 -2.44 11.32; Ru 0.00 -2.44 -11.32; Ru -4.22 -2.44 11.32; Ru -4.22 -2.44 -11.32; Al 0.00 2.43 12.48; Al 2.11 -1.23 12.48; Al -2.11 -1.23 12.48; Al 4.22 2.43 12.48"}, "run_times": ["relaxations with the learned potential PET-MAD, which propose the guest's sites, 3 runs (112 to 128 atoms): 39 to 96 s each on 16 vCPUs (AMD EPYC).", "r²SCAN relaxation, 17 runs (112 to 128 atoms): 88 to 1,526 s each on 8 vCPUs (AMD EPYC).", "r²SCAN single point, with a search for lower electronic states, in the DFT code (128 atoms): 162 s on 16 vCPUs (AMD EPYC).", "r²SCAN single point, with a search for lower electronic states, in the DFT code, 7 runs (112 to 128 atoms): 31 to 86 s each on one H200.", "PBEsol stresses of the perfect crystal, for its lattice, in the DFT code (2 atoms): 5 s on 16 vCPUs (AMD EPYC).", "PBEsol single point, with a search for lower electronic states, in the DFT code, 5 runs (112 to 128 atoms): 16 to 115 s each on one H200.", "RPBE stresses of the perfect crystal, for its lattice, in the DFT code (2 atoms): 5 s on 16 vCPUs (AMD EPYC).", "RPBE single point, with a search for lower electronic states, in the DFT code, 4 runs (112 to 128 atoms): 16 to 75 s each on one H200.", "RPBE single point, with a search for lower electronic states, in the DFT code (128 atoms): 21 s on one H100.", "r²SCAN single point, with a search for lower electronic states, in the DFT code, 2 runs (112 atoms): 735 to 793 s each on 8 vCPUs (AMD EPYC).", "r²SCAN single point, with a search for lower electronic states, in the DFT code, in which at least one calculation stopped for want of memory (112 atoms): 884 s on 8 vCPUs (AMD EPYC).", "r²SCAN single point, with a search for lower electronic states, in the DFT code (112 atoms): 29 s on one H100.", "PBEsol single point, with a search for lower electronic states, in the DFT code, 2 runs (112 atoms): 287 to 312 s each on 8 vCPUs (AMD EPYC).", "RPBE single point, with a search for lower electronic states, in the DFT code, 2 runs (112 atoms): 331 to 357 s each on 8 vCPUs (AMD EPYC)."]}